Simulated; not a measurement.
{"formula": "Bi2MoSbO8", "space_group": "Cmmm", "property": "a calculation that gave no result", "of": {"calculation": "magnetocrystalline anisotropy", "settings": {"functional": "r2SCAN", "self-consistent": false}}, "method": {"name": "magnetocrystalline anisotropy, for the crystal as relaxed in r²SCAN+U (U = 2.7 eV on Mo)", "program": "dft"}, "notes": ["The remaining notes are on the crystal's structure and ground state.", "The gap in r²SCAN+U may be too narrow, but a U on Mo or W can also open a gap in a crystal that is really a metal.", "r²SCAN+U can choose the wrong magnetic order, or give one to a crystal that really has none.", "A U can give moments to a compound with one d electron that really has none, as it does the metal SrVO₃, and VO₂, whose ions really pair."], "structure": {"cell": {"a": 7.128, "b": 7.236, "c": 6.557}, "sites": [["Bi", "4k", 0, 0, 0.2512], ["Mo", "2b", 0.5, 0, 0], ["Sb", "2c", 0.5, 0, 0.5], ["O", "4g", 0.2423, 0, 0], ["O", "4h", 0.2184, 0, 0.5], ["O", "8n", 0, 0.3266, 0.2569]], "relaxed_in": "r²SCAN+U (U = 2.7 eV on Mo)", "starting_structure": "a calculated one from the Alexandria database"}, "ground_state": {"method": "r²SCAN+U", "program": "dft", "energy_above_hull_meV_per_atom": 143, "magnetic_order": "antiferromagnetic"}, "notes_on_the_results": {"notes": ["The anisotropy is not settled, since the spins' response to spin–orbit coupling could not be solved in second variation. Self-consistent runs, which don't need that response, weren't made."]}, "run_times": {"this_calculation": ["r²SCAN single point with force-theorem magnetic anisotropy, stopped by an error (24 atoms, 32 k-points, spin-polarised): 29 s on 16 vCPUs (AMD EPYC).", "r²SCAN single point (24 atoms, 32 k-points, spin-polarised): 40 s on 4 vCPUs (AMD EPYC).", "pymatgen, Ewald sums of magnetic dipoles: 1 s on 4 vCPUs (AMD EPYC).", "Together these used 10 vCPU-minutes."]}}